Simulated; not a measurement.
{"formula": "YMg2Au2Ga2", "space_group": "R-3m", "property": "Mössbauer parameters", "of": {"nucleus": "197Au"}, "method": {"name": "r²SCAN", "program": "dft", "known_error": "Those of linear gold(I) were 11 to 38% too small, and those of square-planar gold(III) up to 1.9 mm/s off, most of all where the measured one is near zero."}, "notes": ["Spin–orbit coupling is left out, which can move the gradients at and beside Au. In our tests it moved some heavy elements' by next to nothing, and Bi's in Bi₂Se₃ by over half.", "The line was fitted to shifts from −1.47 to +2.45 mm/s, so one outside that range may be further off."], "values": {"sites": {"Au": {"isomer_shift_mm_per_s": null, "quadrupole_splitting_mm_per_s": 1.23, "Vzz_1e21_V_per_m2": 11.6, "asymmetry": 0, "Vzz_axis": "along c (towards a neighbouring Mg)"}}}, "structure": {"cell": {"a": 4.431, "c": 24.609}, "sites": [["Y", "3a", 0, 0, 0], ["Mg", "6c", 0, 0, 0.1338], ["Au", "6c", 0, 0, 0.2489], ["Ga", "6c", 0, 0, 0.4041]], "relaxed_in": "r²SCAN", "starting_structure": "a calculated one from the Alexandria database"}, "ground_state": {"method": "r²SCAN", "program": "dft", "energy_above_hull_meV_per_atom": 63, "magnetic_order": "none"}, "notes_on_the_results": {"notes": ["The parameters are for atoms at rest. Velocities are for the γ ray of 77.3 keV. The splitting has the sign of eQVzz, for the ground level's tabulated quadrupole moment Q of +547 mb (Stone, IAEA, INDC(NDS)-0833, 2021).", "At Au the isomer shift comes out as +4.22 mm/s.", "At Au, a coarser mesh of k-points changes the quadrupole splitting by 0.07 mm/s.", "By Löwdin's projections in the DFT code, Au's d orbitals hold 9.63 electrons, and dxy + dx²−y² − (dxz + dyz)/2 − dz² is −0.05, with z along the axis of Vzz. These counts move charge from anions to cations, so they compare only between sites with like neighbours, and to about 0.03 electron. A positive imbalance makes Vzz more positive, but uneven p orbitals, which aren't counted, often outweigh it.", "The isomer shift is against a source in Pt, from the density at the nucleus by a straight line that is fitted to the measured shifts of 12 sites. It misses those by nearly a fifth of their range, so the shift isn't given as a value."]}, "run_times": {"this_property": ["r²SCAN single point with electric field gradients (7 atoms, 3,200 k-points): 1.7 min on 4 vCPUs (Intel Xeon).", "r²SCAN single point with electric field gradients on a coarser k-mesh as a check (7 atoms, 1,372 k-points): 38 s on 4 vCPUs (Intel Xeon).", "r²SCAN single point (7 atoms, 722 k-points): 19 s on 4 vCPUs (AMD EPYC).", "Together these used 11 vCPU-minutes."]}}